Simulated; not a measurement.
{"formula": "TlFe2S3", "space_group": "P2_1/m", "property": "orbital make-up of the electronic states", "method": {"name": "r²SCAN, with Löwdin's projections of the states", "program": "our DFT code", "known_error": "In our tests on 61 crystals, our DFT code and VASP agreed within 0.05 eV on a centre and 1 point on a share nine times in ten, but another choice of orbitals often changes a share by 10 to 60% of itself, and typically moves a centre by 0.1 eV, or by 0.3 for an early metal's d and 0.7 for a metal's p."}, "notes": ["Our DFT code projects the states on free atoms' orbitals, made orthogonal by Löwdin's method, and our own script averages over energy, so counts and shares are approximate.", "A shell's centre is the mean energy of the middle 80% of its filled states, over all its element's atoms, and its marks are the means around their 10% and 90% points. Its count includes its share of the bonds, so a formally empty shell has one too.", "Energies are from the valence-band top, and states are counted down to −12 eV, or −17 for Tl 6s, Tl 6p and S 3p. A shell may have gaps between its marks, so its centre is a mean and needn't be a level. Weight in a distant band can pull a mark far out, and the centre too.", "The shares of the highest filled and the lowest empty state are means over any states that are degenerate with them. Those within 0.3 eV can differ, since a flatter band nearby can outweigh that state.", "The rest of the states lies in shells that aren't named, such as most elements' outer s, or in no orbital, as between the atoms. Most metals' empty p shells aren't projected on, so their neighbours' counts and shares take in part of that weight.", "These states are calculated without spin–orbit coupling, which would split Tl 6p.", "The remaining notes are on the crystal's structure and ground state.", "r²SCAN can choose the wrong magnetic order, or give one to a crystal that really has none."], "caution": "The crystal's structure or ground state is in some doubt; see the notes after the results.", "structure": {"cell": {"a": 7.185, "b": 5.47, "c": 7.228, "beta": 102.86}, "sites": [["Tl", "2e", 0.1711, 0.25, 0.3473], ["Fe", "4f", 0.364, 0.5001, 0.8424], ["S", "2e", 0.1162, 0.25, 0.7911], ["S", "2e", 0.6298, 0.25, 0.8993], ["S", "2e", 0.6311, 0.25, 0.3967]], "relaxed_in": "r²SCAN", "starting_structure": "a measured one from the Crystallography Open Database"}, "values": {"filled_shells": {"Tl 6s": {"electrons_per_atom": 2.0, "centre_eV": -4.55, "lower_mark_eV": -5.9, "upper_mark_eV": -1.9}, "Tl 6p": {"electrons_per_atom": 0.8, "centre_eV": null, "lower_mark_eV": null, "upper_mark_eV": -1.0}, "Fe 3d": {"electrons_per_atom": 6.4, "centre_eV": -3.2, "lower_mark_eV": -5.1, "upper_mark_eV": -0.7}, "S 3p": {"electrons_per_atom": 4.7, "centre_eV": -3.07, "lower_mark_eV": -5.4, "upper_mark_eV": -0.8}}, "shares_within_0.3_eV_of_the_valence_band_top_percent": {"Fe 3d": 67, "S 3p": 26, "Tl 6p": 2, "Tl 6s": 1, "the rest": 4}, "shares_within_0.3_eV_of_the_conduction_band_bottom_percent": {"Fe 3d": 75, "S 3p": 16, "Tl 6p": 4, "the rest": 5}, "shares_of_the_highest_filled_state_percent": {"Fe 3d": 70, "S 3p": 23, "Tl 6s": 3, "the rest": 4}, "shares_of_the_lowest_empty_state_percent": {"Fe 3d": 81, "S 3p": 8, "Tl 6p": 7, "the rest": 3}}, "ground_state": {"method": "r²SCAN", "program": "our DFT code", "energy_above_hull_meV_per_atom": 0, "magnetic_order": "antiferromagnetic"}, "notes_on_the_results": {"notes": ["Part of Tl 6p lies far down, among the s bands, which pull its lower mark down to −12.9 eV, and can pull its centre too, which comes out at −4.69 eV, so neither is given as a value.", "The remaining notes are on the crystal's structure and ground state.", "The crystal's relaxation began in space group Cmcm with 12 atoms in the primitive cell, and didn't keep that symmetry.", "Without a U, the gap in r²SCAN of a compound with moments on an open d shell can be several times too narrow."]}, "run_times": {"this_property": ["Our DFT code, r²SCAN single point with density of states (24 atoms, 60 k-points, 320-point k-mesh for the density of states, spin-polarised): 74 s on 16 vCPUs (AMD EPYC)."]}}